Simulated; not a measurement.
{"formula": "Pd6TeSe", "space_group": "Amm2", "property": "relaxed structure and formation energy", "method": {"name": "r²SCAN", "program": "dft", "known_error": "On compounds other than oxides and halides in our tests, it missed measured formation enthalpies by 0.06 eV per atom and volumes by 1.6% on average. Its competing phases and elements may have used any of our builds. Put on one zero, their energies agreed within 0.13 meV per atom in nine of ten, but about one magnetic run in fifty ended in another state."}, "notes": ["The values with spin–orbit coupling rest on a further run, with no atom moved. All the others leave it out.", "The hull is built from a list of measured and predicted phases of these elements, in the same method. Most of those were relaxed by a learned potential and then loosely by DFT, which in a few left the potential's cell as it was.", "In our tests the cohesive energies of 22 transition metals missed by 0.4 eV per atom on average, and a compound carries its elements' errors in proportion.", "The states at the Fermi level are averaged over about 0.1 eV.", "A label such as Pd1 counts that element's sites, in the structure's order.", "Our list of phases has no other structure of this formula, so none was compared."], "structure": {"cell": {"a": 4.03, "b": 7.229, "c": 9.07}, "sites": [["Pd", "2a", 0, 0, 0], ["Pd", "2b", 0.5, 0, 0.2123], ["Pd", "4d", 0, 0.2048, 0.7195], ["Pd", "4e", 0.5, 0.2197, 0.4909], ["Te", "2a", 0, 0, 0.4078], ["Se", "2b", 0.5, 0, 0.8142]], "relaxed_in": "r²SCAN", "before_relaxation": {"source": "a calculated one from the Alexandria database", "space_group": "Amm2", "cell": {"a": 4.085, "b": 7.299, "c": 9.045}, "sites": [["Pd", "2a", 0, 0, 0], ["Pd", "2b", 0.5, 0, 0.2158], ["Pd", "4d", 0, 0.2053, 0.7208], ["Pd", "4e", 0.5, 0.2219, 0.4903], ["Te", "2a", 0, 0, 0.4138], ["Se", "2b", 0.5, 0, 0.8117]]}}, "values": {"formation_energy_eV_per_atom": -0.19, "energy_above_hull_meV_per_atom": 65, "cohesive_energy_eV_per_atom": 3.86, "band_gap_eV": 0.0, "states_at_fermi_level_per_eV_per_atom": 0.46, "unenhanced_sommerfeld_coefficient_mJ_per_K2_per_mol_of_atoms": 1.08, "density_g_per_cm3": 10.62, "volume_Å3_per_atom": 16.51, "magnetic_order": "none", "formation_energy_with_spin_orbit_eV_per_atom": -0.182, "band_gap_with_spin_orbit_eV": 0.0, "states_at_fermi_level_with_spin_orbit_per_eV_per_atom": 0.46, "dimensions_of_bonding": 3, "is_polar": true, "nearest_neighbours_Å": {"Pd–Se": 2.58, "Pd–Te": 2.67}, "neighbours": {"Pd1": "2 Se at 2.63 Å and 10 Pd at 2.79 to 2.94 Å", "Pd2": "2 Te at 2.68 Å and 10 Pd at 2.79 to 2.98 Å", "Pd3": "2 Se at 2.64 Å, 2 Te at 2.73 and 3.19 Å and 9 Pd at 2.89 to 3.23 Å", "Pd4": "2 Se at 2.58 and 3.34 Å, 2 Te at 2.67 Å and 9 Pd at 2.85 to 3.23 Å", "Te": "10 Pd (8 at 2.67 to 2.73 and 2 at 3.19 Å)", "Se": "10 Pd (8 at 2.58 to 2.64 and 2 at 3.34 Å)"}, "lowest_mixture_of_other_formulas": [{"formula": "Pd5Te", "space_group": "C2/m", "share_of_atoms": 0.721, "formation_energy_eV_per_atom": -0.208, "structure_is_by_analogy": true}, {"formula": "Pd17Se15", "space_group": "Pm-3m", "share_of_atoms": 0.267, "formation_energy_eV_per_atom": -0.375, "structure_is_from": "the Materials Project"}, {"formula": "Pd3Te2", "space_group": "R32", "share_of_atoms": 0.012, "formation_energy_eV_per_atom": -0.398, "structure_is_from": "OQMD"}], "energy_above_that_mixture_meV_per_atom": 65}, "notes_on_the_results": {"notes": ["DFT reaches this structure both by itself and after a learned potential has taken the relaxation's first steps. No distortion of lower symmetry was looked for, except any that an order of spins or orbitals brings, so the crystal may be unstable against one.", "Through its 2 Se, Pd1 shares edges with 2 Pd, and corners with 14 Pd (Pd–Se–Pd 67 to 142°). Through its 2 Te, Pd2 shares edges with 2 Pd, and corners with 14 Pd (Pd–Te–Pd 66 to 139°). Through their 2 Te and 2 Se, Pd3 and Pd4 each share a face with 1 Pd, edges with 7 Pd, and corners with 19 Pd (Pd–Te/Se–Pd 66 to 157°).", "The formation energy is relative to fcc Pd (ferromagnetic in r²SCAN, unlike the real metal; the moments lower that metal by about 10 meV per Pd atom), trigonal Te and trigonal Se.", "No lower state came from starting with parallel spins."]}, "run_times": {"relaxation_and_ground_state": ["The learned potential PET-MAD, first guess at the structure, which DFT may not use (8 atoms): 16 s on 4 vCPUs (Intel Xeon).", "r²SCAN single point, 6 runs (8 atoms): from 14 s (252 k-points, light settings) to 35 s (686 k-points) on 4 vCPUs (AMD EPYC), summing to 2.2 min.", "r²SCAN relaxation, 4 runs (8 atoms): from 14 s (288 k-points, 5 steps) to 50 s (300 k-points, spin-polarised, 9 steps) on 16 vCPUs (AMD EPYC), summing to 1.9 min.", "r²SCAN relaxation (8 atoms, 120 k-points, 4 steps): 18 s on 4 vCPUs (AMD EPYC).", "r²SCAN single point with band energies (8 atoms, 336 k-points, bands at 275 k-points): 18 s on 16 vCPUs (AMD EPYC).", "r²SCAN single point with density of states (8 atoms, 128 k-points, 1,024-point k-mesh for the density of states): 31 s on 4 vCPUs (AMD EPYC).", "r²SCAN+SOC single point with density of states (8 atoms, 128 k-points, 1,024-point k-mesh for the density of states): 33 s on 16 vCPUs (AMD EPYC).", "Together these used 58 vCPU-minutes."]}}